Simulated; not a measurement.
{"formula": "Cd3ZnO4", "space_group": "Pmn2_1", "property": "point defect", "of": {"defect": "Mn on Zn's site"}, "method": {"name": "HSE06 supercell at one k-point, with the atoms held where r²SCAN left them after a search in PBEsol, and corrected for its size", "program": "VASP 6.6.1, with our DFT code for the band gap and the permittivities, and pydefect 0.10.1 for the correction", "known_error": "Twelve levels of V to Ni in five semiconductors, none an oxide or halide, lay 0.2 eV too near the valence band on average and up to 0.75."}, "notes": ["Charges from +3 to +1 were calculated, in a supercell of 64 atoms whose images lie 10.9 Å apart. There, at one mean-value k-point, away from Γ, VASP relaxed 16 defect structures with PBEsol, and then, with r²SCAN, the best at each charge that the defect held. A relaxation stops, often at its first step in the second functional, once it is predicted to gain under 4 meV more in the first or 8 meV in the second, and that gain is counted. One that runs out of steps may have up to 50 meV left. The size correction (after Kumagai and Oba) uses a static permittivity of 10.8 to 11.8 by axis, from our DFT code's perturbation theory with r²SCAN. That functional gives this crystal a direct gap of only 0.27 eV, so the permittivity is a rough one, from a coarse k-mesh that avoids the points of high symmetry.", "Where Mn has a partly filled d or f shell, its levels are less sure, since its structures and spins come from semilocal functionals, and a hybrid too can misplace such a shell.", "Only the nearest neighbours are listed, so longer bonds may be left out.", "The remaining notes are on the crystal's structure and ground state.", "The gap of an oxide of Zn, Cd, In or tetravalent Sn in r²SCAN is often half the real one."], "caution": "Some of these results are doubtful; see the notes after them.", "structure": {"cell": {"a": 7.052, "b": 6.117, "c": 5.57}, "sites": [["Cd", "2a", 0, 0.1581, 0], ["Cd", "4b", 0.2477, 0.3307, 0.498], ["Zn", "2a", 0, 0.8292, 0.4963], ["O", "2a", 0, 0.1361, 0.6028], ["O", "2a", 0, 0.8259, 0.1433], ["O", "4b", 0.233, 0.6771, 0.6003]], "relaxed_in": "r²SCAN", "starting_structure": "a calculated one from the Alexandria database"}, "values": {"host_band_gap_eV": 1.3, "stable_charges": [2, 1, 0], "further_charges_may_be_stable": true, "transition_levels": [{"charges": "+2/+1", "above_valence_band_eV": 0.45, "below_conduction_band_eV": 0.85}, {"charges": "+1/0", "above_valence_band_eV": null, "below_conduction_band_eV": null}]}, "ground_state": {"method": "r²SCAN", "program": "our DFT code", "energy_above_hull_meV_per_atom": 62, "magnetic_order": "none"}, "notes_on_the_results": {"notes": ["VASP then ran HSE06 on three of the defect's structures and on the perfect cell, with the atoms held. Those are the states that were stable in r²SCAN or might become so, with any other spin that lay lowest in PBEsol but that neither of the two could hold, and the hybrid hasn't tested any other charge. The valence-band top is the perfect cell's highest level, moved by r²SCAN's step from its k-point to the true top, and the gap of 1.3 eV is HSE06's by our DFT code.", "As the Fermi level rises through the gap, the defect's charge goes from +2 to +1, then 0. (+2/+1) lies 0.45 eV above the valence-band top and 0.85 eV below the conduction-band bottom. (+1/0) isn't settled: at a charge of 0, a further electron may well be held like the one before it, but this method can't show by how much. It isn't known whether the defect can turn negative.", "Counting from the valence-band top, the study from r²SCAN's energies, in the same gap, has (+3/+2) at 0.53 eV; (+2/+1) at 1.00 eV; (+1/0) not settled.", "At a charge of +2, with three unpaired electrons and 95% of the atoms' spin on one Mn, it has 4 O at 1.76 to 1.81 Å, where Zn had 4 O at 1.97 Å. At a charge of +1, with four unpaired electrons and 94% of the atoms' spin on one Mn, it has 4 O at 1.81 to 1.93 Å, where Zn had 4 O at 1.97 Å.", "At a charge of +3, HSE06 leaves a force of 0.9 eV/Å, net of any in the perfect cell, on an atom of a localised state that misses being stable by 0.04 eV, so that state might gain up to some tenths of an eV by relaxing."]}, "run_times": {"this_property": ["Our DFT code, r²SCAN single point (16 atoms, 48 k-points): 9 s on 4 vCPUs (AMD EPYC 9R45).", "Our DFT code, HSE06 single point (16 atoms, 64 k-points): 3.6 min on 16 vCPUs (AMD EPYC 7R43).", "Our DFT code, r²SCAN single point with band energies (16 atoms, 72 k-points, bands at 4 k-points): 23 s on 4 vCPUs (Intel Xeon 6975P-C).", "Our DFT code, r²SCAN DFPT permittivity and Born charges with their ground state (16 atoms, 36 k-points): 8.4 min on 4 vCPUs (AMD EPYC 9R45).", "Our DFT code, r²SCAN DFPT Γ-point phonons with their ground state (16 atoms, 36 k-points): 23 min on 16 vCPUs (AMD EPYC).", "pydefect, finite-size charge corrections, 22 runs: 1 to 3 s each on 4 vCPUs (AMD EPYC), summing to 48 s.", "Its runs, timed or not, include those on the perfect crystal, and the semilocal search for the defect's structures."]}}